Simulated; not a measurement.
{"formula": "CoAlGe", "space_group": "Pnma", "property": "magnetic moments under pressure", "method": {"name": "r²SCAN, from cells of slightly less and more volume with the shape and atoms relaxed, at 0 K", "program": "dft", "known_error": "In our tests of r²SCAN on three strongly magnetic metals, the net moment's fall with pressure was within 12% of the measured one in two of them, but three times too small in YFe₂, and in 29 crystals whose d ln m/d ln V was 1 or more, another meta-GGA found no magnetic order in half, and typically differed by a factor of two in the rest."}, "notes": ["The remaining notes are on the crystal's structure and ground state.", "r²SCAN puts the magnetic metals Cr, Fe and Co too low in energy beside many of their compounds, so one that has been made can seem unstable, most of all where that element is among its competing phases."], "caution": "The crystal's structure or ground state is in some doubt; see the notes after the results.", "structure": {"cell": {"a": 7.744, "b": 3.936, "c": 5.594}, "sites": [["Co", "4c", 0.1153, 0.25, 0.0102], ["Al", "4c", 0.3726, 0.25, 0.7703], ["Ge", "4c", 0.363, 0.25, 0.2544]], "relaxed_in": "r²SCAN", "starting_structure": "a calculated one from the Alexandria database"}, "values": {"log_moment_slope_with_log_volume": null, "hydrostatic_bulk_modulus_GPa": 134}, "ground_state": {"method": "r²SCAN", "program": "dft", "energy_above_hull_meV_per_atom": 133, "magnetic_order": "ferromagnetic", "kind_of_order_is_decided_in_this_method": false}, "notes_on_the_results": {"notes": ["With 2% less and more volume (steps of 0.02 in ln V), and the shape and atoms relaxed, in the same magnetic order, the pressure changes by +2.82 and −2.54 GPa, which is a bulk modulus of 134 GPa. Each 1% of volume changes a by 0.24%, b by 0.44% and c by 0.32%.", "The moments are too weak for a slope, at 0.050 μB per atom. From the squeezed cell to the stretched one, the integral of the spin density's size is 0.030, 0.050 and 0.063 μB per atom.", "The remaining notes are on the crystal's structure and ground state.", "Another structure of this formula, one built by analogy with a form of MnAlGe, in space group P4/nmm, lies 37 meV per atom below the crystal.", "The magnetic order is undecided, since the lowest states are too close to rank with confidence. DFT often gives a metal weak moments that the real one lacks, so this one's may not be real."]}, "run_times": {"this_property": ["r²SCAN relaxation in a fixed cell, 6 runs (12 atoms, 540 k-points, spin-polarised): from 35 s (1 step) to 1.7 min (3 steps) on 16 vCPUs (Intel Xeon), summing to 6.7 min."]}}